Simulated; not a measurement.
{"formula": "La4Cd2TlIn", "space_group": "R-3m", "property": "Bader charges", "method": {"name": "r²SCAN, with Bader's analysis of the density", "program": "our DFT code", "known_error": "In our tests on over 100 crystals, our DFT code's and VASP's mean charges of an element differed by 0.01 e in the median, and by about 0.3 e at most, in perchlorates, where our DFT code's match a calculation with all the electrons."}, "notes": ["A Bader charge is not an oxidation state: in a salt it's usually smaller, and in an alloy it also counts how the atoms share the space.", "Our own script averages the atoms' charges, and gives any maximum of the density on a bond between two like atoms of a non-metal or metalloid to those atoms.", "Electrons between the atoms, as in an electride, count as an atom's unless the density has a maximum there.", "The values leave out spin–orbit coupling."], "caution": "The crystal's structure or ground state is in some doubt; see the notes after the results.", "values": {"mean_charges_e": {"La": 1.2, "Cd": -0.96, "Tl": -1.48, "In": -1.42}, "mean_basin_volumes_Å3": {"La": 26.8, "Cd": 32.4, "Tl": 38.0, "In": 37.4}}, "structure": {"cell": {"a": 5.591, "c": 27.398}, "sites": [["La", "6c", 0, 0, 0.1249], ["La", "6c", 0, 0, 0.3749], ["Cd", "6c", 0, 0, 0.2492], ["Tl", "3a", 0, 0, 0], ["In", "3b", 0, 0, 0.5]], "relaxed_in": "r²SCAN", "starting_structure": "a calculated one from the Alexandria database"}, "ground_state": {"method": "r²SCAN", "program": "our DFT code", "energy_above_hull_meV_per_atom": 0, "magnetic_order": "ferromagnetic"}, "notes_on_the_results": {"notes": ["The remaining notes are on the crystal's structure and ground state.", "DFT often gives a metal weak moments that the real one lacks, so this one's may not be real."]}, "run_times": {"this_property": ["Our DFT code, r²SCAN single point with Bader charges (8 atoms, 392 k-points, spin-polarised): 33 s on 16 vCPUs (Intel Xeon)."]}}